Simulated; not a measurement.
{"material": "amorphous SiO₂/largely crystalline HfO₂ with an oxide layer of 75% Gd and 25% Ca", "family": "dipole layers between amorphous silica and largely crystalline hafnia", "design": {"dopant": "Gd", "codopant": "Ca", "share": 25}, "added_cations_1e14_per_cm2": {"Ca": 1.81, "Gd": 5.44}, "method": "Learned potentials made this structure. NEP89 quenched the two films, and PET-MAD relaxed them, and then, with every mass set to 25 u, melted the middle of the stack at 5000 K, held it at 3200 K for 4.5 ps, cooled it to 1400 K in 9 ps and then to 100 K, and relaxed it. r²SCAN in VASP at 420 eV (PAW, Γ point, dipole correction) then relaxed it for up to 12 steps, towards 0.12 eV/Å. Atoms tagged 0 stayed where the potentials put them, and those tagged 2 moved as one body. A threshold shift is the vacuum step of a blank, which is the same stack with a layer of HfO₂, less this stack's. The learned potential is poor for open 4f shells, so it melted Y in place of Gd, and only the DFT relaxation tells the two apart. There Gd is trivalent, with its 4f electrons held in the core, so their levels are left out of the gap. Our DFT code has no PAW file of Eu, Gd or Yb with 4f in the core, so VASP calculated these cells. The undoped ones are our DFT code's.", "check_against_measurements": "This method missed its check: for six elements, differences between mean shifts were 0.32 V off, where 0.25 was allowed and predicting no change gives 0.44. That supports a large change's direction, and not its size. The other quantities are unchecked. No measured shift was compared for Ca. Measured with Gd alone, in other stacks: about −0.35 V from a cap of unknown dose, though +0.11 V without the gate's silicon overlayer (Caraveo-Frescas et al., Applied Physics Letters, 2012).", "limits": "There is no silicon channel, gate metal or fixed charge, and the layer was put at the interface by hand. The potentials have no explicit long-range electrostatics. PET-MAD's energies favour large dipoles more than r²SCAN's do, so it probably exaggerates differences between layers. The slab's free faces can set its gap. The melt's height is fixed by an assumed volume for each oxide, which the added thickness mostly repeats.", "note": "This is one small glass. Its step scatters from glass to glass by 0.6 to 1.2 V, depending on the layer, so only the mean of many is a prediction. A state's shares are of its weight inside VASP's PAW spheres, and another division would give other shares.", "zero_of_the_shifts": "The blank only adds HfO₂ to HfO₂, which should shift nothing, yet its vacuum step lies 0.26 ± 0.05 V from that of the stack with no layer, for an unknown cause. So the zero of these shifts is unsure by about that much, and those from the blank were mostly more negative than the measured ones.", "threshold_shift_of_all_cells_V": {"mean": -0.67, "standard_error": 0.079, "cells": 127, "mean_from_the_stack_with_no_layer": -0.409}, "r2SCAN": {"vacuum_step_hafnia_less_silica_eV": -0.165, "slab_gap_eV": 4.232, "highest_filled_state_shares": {"O": 0.92, "Si": 0.0, "Hf": 0.07, "Gd": 0.0, "Ca": 0.0}, "lowest_empty_state_shares": {"O": 0.47, "Si": 0.3, "Hf": 0.05, "Gd": 0.17, "Ca": 0.0}, "threshold_shift_V": -1.385, "largest_force_left_eV_per_angstrom": 0.197, "dopants": {"Ca": {"effective_coordination_number": 5.06, "oxygen_bond_angstrom": 2.308, "share_of_its_oxygens_on_Si": 0.09, "share_of_its_oxygens_on_Hf": 0.91}, "Gd": {"effective_coordination_number": 4.49, "oxygen_bond_angstrom": 2.264, "share_of_its_oxygens_on_Si": 0.58, "share_of_its_oxygens_on_Hf": 0.54}}, "Si_O_Si_bridges": 40, "oxygens_on_one_Si": 15, "O_O_bonds": 0}, "structure_from_the_learned_potentials": {"cell_angstrom": [10.5, 10.5, 29.0], "elements": "O O Si O O O O O O O Si O O O Si Si O O Si Si O O Si Si O O Si O Si Si O Si Si Si Si Si O Si Si O Si O Si O O O O O Si O O O O O O Si O O O O O O O Si O O Si O O O O O Hf O O Hf O O O O O Hf Hf Hf O Hf O O O O Hf O O O Hf O O Hf Hf O O O O O O O Hf O O O Hf Hf Hf O O O O O O O O Hf O O O Hf Hf Hf O Hf O Hf O O Hf O O O O Hf Hf Hf O O O Gd O O Ca Gd O O O O Gd Ca O O Gd Gd O O Gd", "tags": "0101110100101101000010010111110001110000000001010000111101111101111110002112122122111122222122111122112112122111211221212211211212222112112212211111111111111111111", "positions_angstrom": [[8.918, 8.432, 8.292], [3.553, 1.421, 11.624], [9.775, 1.052, 7.059], [7.828, 7.382, 13.448], [0.342, 0.564, 11.143], [5.792, 0.074, 10.887], [4.837, 8.443, 7.89], [7.662, 7.606, 10.575], [6.283, 1.078, 8.506], [0.777, 1.049, 6.471], [9.25, 8.098, 13.639], [5.702, 6.305, 5.462], [1.468, 9.686, 13.128], [4.882, 6.798, 9.889], [7.134, 6.383, 6.334], [5.23, 1.09, 15.154], [3.78, 4.45, 5.207], [2.109, 9.531, 5.347], [1.842, 8.138, 6.188], [5.511, 2.351, 7.861], [10.185, 8.246, 10.54], [2.535, 3.349, 7.161], [4.111, 5.93, 5.858], [8.543, 3.513, 10.385], [6.579, 3.515, 7.638], [9.55, 8.388, 15.205], [0.386, 1.519, 9.861], [2.027, 7.615, 11.624], [0.136, 0.024, 12.666], [8.702, 8.558, 9.87], [4.159, 5.885, 7.482], [8.142, 3.76, 7.36], [2.794, 3.078, 8.73], [10.438, 1.434, 15.301], [1.104, 4.238, 10.963], [0.478, 7.168, 11.433], [8.94, 2.442, 6.759], [2.239, 0.499, 6.045], [9.228, 8.556, 6.702], [8.087, 7.658, 5.932], [5.133, 6.892, 8.325], [8.111, 5.044, 6.335], [3.501, 2.99, 5.896], [4.367, 2.756, 8.929], [4.866, 2.257, 6.386], [10.312, 3.063, 10.483], [2.849, 6.98, 5.539], [1.514, 3.864, 12.449], [3.508, 9.333, 8.22], [3.264, 0.193, 7.326], [6.653, 6.576, 7.877], [2.259, 8.384, 7.757], [8.137, 10.101, 10.029], [0.478, 7.894, 18.126], [3.148, 4.608, 14.478], [4.14, 0.075, 11.08], [0.204, 7.961, 6.245], [2.235, 4.194, 9.791], [7.719, 2.108, 10.445], [2.983, 7.763, 14.145], [3.982, 9.294, 12.169], [10.389, 1.263, 13.643], [8.663, 4.085, 8.871], [6.995, 0.72, 9.947], [3.518, 9.877, 9.743], [8.098, 4.457, 11.582], [2.63, 8.575, 12.811], [1.828, 1.826, 9.237], [0.74, 2.819, 15.538], [9.102, 10.183, 6.45], [2.8, 1.732, 5.114], [9.939, 0.973, 8.679], [10.364, 8.024, 23.459], [5.107, 10.49, 20.209], [8.641, 8.013, 19.921], [6.863, 2.776, 23.462], [5.088, 5.248, 20.224], [1.616, 4.07, 23.834], [3.363, 1.301, 22.072], [2.949, 7.423, 18.902], [10.362, 9.276, 21.876], [3.363, 2.775, 23.46], [4.926, 1.215, 18.474], [10.214, 9.181, 19.646], [8.511, 2.74, 20.242], [7.444, 5.405, 13.347], [8.614, 1.631, 23.886], [3.363, 6.552, 22.074], [6.864, 6.551, 22.074], [8.612, 9.32, 23.834], [8.614, 5.439, 22.361], [8.638, 0.049, 20.269], [10.364, 6.554, 22.07], [1.612, 1.629, 23.884], [10.192, 3.96, 19.795], [5.289, 8.012, 19.663], [3.133, 2.232, 18.804], [6.948, 4.067, 19.67], [3.364, 8.025, 23.461], [5.113, 1.629, 23.886], [1.598, 10.074, 20.075], [8.61, 5.261, 20.214], [10.363, 1.302, 22.073], [4.623, 6.921, 16.407], [5.747, 2.308, 14.146], [5.114, 6.879, 23.886], [4.412, 6.092, 14.662], [6.862, 9.275, 21.877], [10.362, 4.026, 21.88], [7.665, 3.07, 17.922], [6.972, 9.159, 19.605], [8.701, 1.471, 18.7], [6.865, 8.024, 23.461], [7.168, 8.263, 17.751], [1.375, 6.284, 16.108], [5.109, 4.07, 23.834], [8.61, 4.071, 23.836], [5.467, 6.311, 12.896], [6.864, 1.302, 22.074], [6.637, 5.434, 18.164], [8.616, 6.879, 23.886], [5.113, 0.189, 22.361], [6.919, 0.326, 18.274], [1.631, 4.896, 20.111], [3.363, 4.025, 21.876], [3.55, 3.894, 19.762], [4.964, 6.511, 18.311], [1.612, 0.189, 22.359], [5.382, 2.768, 19.693], [5.113, 5.439, 22.362], [5.112, 9.319, 23.834], [8.612, 0.19, 22.361], [6.863, 4.024, 21.878], [6.184, 10.296, 15.177], [3.483, 9.151, 19.732], [1.611, 9.32, 23.832], [8.856, 4.606, 14.486], [0.052, 2.312, 18.741], [3.363, 9.274, 21.877], [10.363, 2.775, 23.462], [1.594, 6.079, 18.115], [1.612, 5.44, 22.362], [1.612, 6.879, 23.886], [0.801, 0.18, 15.885], [0.37, 5.671, 10.824], [7.255, 3.221, 15.805], [10.392, 7.07, 12.994], [3.434, 5.031, 18.104], [8.609, 6.565, 18.222], [5.782, 7.833, 11.456], [5.438, 1.884, 16.614], [8.891, 1.45, 15.899], [9.691, 10.236, 18.017], [6.203, 4.968, 14.88], [0.772, 4.716, 14.624], [1.594, 0.97, 17.914], [10.353, 5.097, 18.155], [3.591, 10.207, 18.041], [7.856, 9.754, 16.386], [1.131, 8.512, 15.982], [9.365, 9.509, 12.818], [3.659, 0.969, 14.793], [3.536, 2.627, 13.467]]}, "structure_after_r2SCAN": {"cell_angstrom": [10.5, 10.5, 29.0], "elements": "O O Si O O O O O O O Si O O O Si Si O O Si Si O O Si Si O O Si O Si Si O Si Si Si Si Si O Si Si O Si O Si O O O O O Si O O O O O O Si O O O O O O O Si O O Si O O O O O Hf O O Hf O O O O O Hf Hf Hf O Hf O O O O Hf O O O Hf O O Hf Hf O O O O O O O Hf O O O Hf Hf Hf O O O O O O O O Hf O O O Hf Hf Hf O Hf O Hf O O Hf O O O O Hf Hf Hf O O O Gd O O Ca Gd O O O O Gd Ca O O Gd Gd O O Gd", "tags": "0101110100101101000010010111110001110000000001010000111101111101111110002112122122111122222122111122112112122111211221212211211212222112112212211111111111111111111", "positions_angstrom": [[8.918, 8.432, 8.292], [3.422, 1.374, 11.626], [9.775, 1.052, 7.059], [7.953, 7.339, 13.493], [0.366, 0.485, 11.055], [5.765, 0.165, 10.889], [4.837, 8.443, 7.89], [7.833, 7.466, 10.595], [6.283, 1.078, 8.506], [0.777, 1.049, 6.471], [9.414, 7.988, 13.577], [5.702, 6.305, 5.462], [1.535, 9.577, 12.981], [4.953, 6.849, 9.899], [7.134, 6.383, 6.334], [5.461, 0.871, 14.885], [3.78, 4.45, 5.207], [2.109, 9.531, 5.347], [1.842, 8.138, 6.188], [5.511, 2.351, 7.861], [10.284, 8.291, 10.461], [2.535, 3.349, 7.161], [4.111, 5.93, 5.858], [8.592, 3.468, 10.366], [6.579, 3.515, 7.638], [9.845, 8.197, 15.123], [0.419, 1.497, 9.836], [2.111, 7.537, 11.457], [0.21, -0.065, 12.569], [8.756, 8.522, 9.872], [4.159, 5.885, 7.482], [8.142, 3.76, 7.36], [2.794, 3.078, 8.73], [10.707, 1.377, 15.135], [1.091, 4.262, 10.892], [0.55, 7.136, 11.28], [8.94, 2.442, 6.759], [2.239, 0.499, 6.045], [9.228, 8.556, 6.702], [8.087, 7.658, 5.932], [5.133, 6.892, 8.325], [8.111, 5.044, 6.335], [3.501, 2.99, 5.896], [4.367, 2.756, 8.929], [4.866, 2.257, 6.386], [10.343, 3.034, 10.438], [2.849, 6.98, 5.539], [1.468, 3.949, 12.385], [3.508, 9.333, 8.22], [3.264, 0.193, 7.326], [6.653, 6.576, 7.877], [2.259, 8.384, 7.757], [8.061, 10.013, 10.05], [0.854, 7.672, 18.004], [3.278, 4.518, 14.322], [4.12, 0.087, 11.068], [0.204, 7.961, 6.245], [2.24, 4.207, 9.746], [7.785, 2.061, 10.416], [3.079, 7.648, 13.973], [4.031, 9.262, 12.091], [10.493, 1.211, 13.497], [8.663, 4.085, 8.871], [6.994, 0.711, 9.948], [3.516, 9.898, 9.72], [8.176, 4.399, 11.569], [2.702, 8.48, 12.666], [1.848, 1.814, 9.201], [1.163, 2.696, 15.221], [9.102, 10.183, 6.45], [2.8, 1.732, 5.114], [9.939, 0.973, 8.679], [10.812, 7.909, 23.13], [5.551, 10.367, 19.924], [9.024, 7.896, 19.61], [7.311, 2.661, 23.132], [5.571, 5.162, 19.894], [2.064, 3.954, 23.504], [3.812, 1.186, 21.742], [3.398, 7.374, 18.506], [10.81, 9.161, 21.546], [3.812, 2.66, 23.13], [5.384, 1.115, 18.259], [10.62, 9.052, 19.374], [8.971, 2.615, 19.875], [7.544, 5.369, 13.283], [9.062, 1.516, 23.556], [3.812, 6.437, 21.744], [7.313, 6.436, 21.744], [9.06, 9.204, 23.504], [9.062, 5.324, 22.031], [9.076, -0.065, 19.948], [10.812, 6.438, 21.74], [2.06, 1.514, 23.554], [10.633, 3.799, 19.462], [5.68, 7.884, 19.468], [3.621, 2.199, 18.432], [7.378, 3.92, 19.376], [3.812, 7.91, 23.131], [5.561, 1.514, 23.556], [2.023, 9.958, 19.748], [9.061, 5.118, 19.868], [10.811, 1.187, 21.744], [4.967, 6.905, 16.144], [5.752, 2.168, 13.914], [5.562, 6.764, 23.556], [4.523, 6.006, 14.497], [7.311, 9.16, 21.548], [10.811, 3.911, 21.55], [7.853, 2.776, 17.718], [7.361, 9.006, 19.376], [9.125, 1.303, 18.342], [7.313, 7.909, 23.131], [7.356, 7.986, 17.515], [1.794, 6.234, 15.925], [5.557, 3.955, 23.505], [9.058, 3.956, 23.506], [5.611, 6.287, 12.793], [7.312, 1.187, 21.744], [7.072, 5.219, 17.777], [9.064, 6.764, 23.556], [5.562, 0.074, 22.031], [7.332, 0.099, 18.002], [2.078, 4.781, 19.784], [3.811, 3.91, 21.546], [4.034, 3.822, 19.448], [5.508, 6.476, 17.992], [2.06, 0.074, 22.029], [5.788, 2.655, 19.509], [5.561, 5.324, 22.032], [5.561, 9.204, 23.504], [9.06, 0.075, 22.031], [7.311, 3.909, 21.548], [6.479, 10.125, 14.758], [3.907, 9.031, 19.437], [2.06, 9.205, 23.502], [8.978, 4.598, 14.413], [0.466, 2.145, 18.39], [3.812, 9.159, 21.547], [10.812, 2.66, 23.132], [2.071, 5.942, 17.892], [2.061, 5.324, 22.032], [2.06, 6.764, 23.556], [1.087, 0.122, 15.632], [0.349, 5.673, 10.623], [7.396, 3.152, 15.65], [10.494, 6.979, 12.839], [3.926, 4.969, 17.809], [9.072, 6.426, 17.912], [5.938, 7.898, 11.468], [5.806, 1.605, 16.349], [9.223, 1.421, 15.847], [10.075, 9.991, 17.692], [6.272, 4.838, 14.7], [0.912, 4.73, 14.54], [2.11, 0.902, 17.59], [10.815, 4.899, 17.797], [4.06, 10.128, 17.794], [8.043, 9.541, 16.132], [1.448, 8.458, 15.907], [9.444, 9.427, 12.797], [3.865, 0.637, 14.765], [3.404, 2.421, 13.596]]}, "run_times": ["melt and quench of 2 cells with the learned potential PET-MAD, 64 runs (163 atoms): 2,271 to 5,568 s each on 4 vCPUs (AMD EPYC, Intel Xeon).", "r²SCAN relaxation in VASP, 127 runs (163 atoms): 936 to 10,244 s each on 16 vCPUs (AMD EPYC, Intel Xeon).", "HSE06 single point in VASP, 4 runs (163 atoms): 1,462 to 2,427 s each on 16 vCPUs (AMD EPYC, Intel Xeon)."]}